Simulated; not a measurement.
{"formula": "Bi3Sb2Te2", "space_group": "C2/m", "property": "electric field gradients and quadrupole couplings", "method": {"name": "r²SCAN+rVV10", "program": "dft", "known_error": "In our tests on 74 crystals, 83 quadrupole couplings of various elements lay typically 10% from the measured ones, and within 25% four times in five, though small ones can be far off."}, "notes": ["The gradients are for atoms at rest. Vzz is the tensor's principal value of largest size. A coupling is the size of eQVzz/h, for the isotope's tabulated quadrupole moment Q (Stone, IAEA, INDC(NDS)-0833, 2021, and for Bi arXiv:2503.19488). A site's number counts its element's sites in the structure's order. The gradients are calculated with harder PAW data than usual, which can change the gradients at elements other than Bi by about a tenth.", "Spin–orbit coupling is left out, which can move the gradients at and beside Bi, Sb and Te. In our tests it moved some heavy elements' by next to nothing, and Bi's in Bi₂Se₃ by over half."], "caution": "Some of these results are doubtful; see the notes after them.", "structure": {"cell": {"a": 15.59, "b": 4.449, "c": 7.494, "beta": 110.45}, "sites": [["Bi", "2a", 0, 0, 0], ["Bi", "4i", 0.3013, 0, 0.334], ["Sb", "4i", 0.0805, 0, 0.4476], ["Te", "4i", 0.3555, 0, 0.9791]], "relaxed_in": "r²SCAN+rVV10", "starting_structure": "a calculated one from the Alexandria database"}, "values": {"sites": {"Bi1": {"Vzz_1e21_V_per_m2": -19.3, "asymmetry": 0.37, "Vzz_axis": "at 85° to its shortest bond (to Te)", "isotope": "209Bi", "quadrupole_coupling_size_MHz": 197, "highest_NQR_line_MHz": 32.5}, "Bi2": {"Vzz_1e21_V_per_m2": 27.2, "asymmetry": 0.72, "Vzz_axis": "at 62° to its shortest bond (to Sb)", "isotope": "209Bi", "quadrupole_coupling_size_MHz": 278, "highest_NQR_line_MHz": 44.3}, "Sb": {"Vzz_1e21_V_per_m2": 12.7, "asymmetry": 0.38, "isotope": "121Sb", "quadrupole_coupling_size_MHz": 167, "highest_NQR_line_MHz": 48.8}, "Te": {"Vzz_1e21_V_per_m2": 18.8, "asymmetry": 0.26}}}, "ground_state": {"method": "r²SCAN+rVV10", "program": "dft", "energy_above_hull_meV_per_atom": 100, "magnetic_order": "none"}, "notes_on_the_results": {"notes": ["By Löwdin's projections, Bi1's p orbital along the axis of Vzz holds 0.94 electrons, and the two across it 0.86 each on average; Bi2's p orbital along the axis of Vzz holds 0.88 electrons, and the two across it 0.99 each on average. These counts move charge from anions to cations, so they compare only between sites with like neighbours, and to about 0.03 electron. In our tests an imbalance of under 0.2 electron followed the gradient poorly.", "At Sb and Te, a coarser mesh of k-points may change the gradient by up to a quarter, or by 0.04 × 10²¹ V/m² where it is small.", "The remaining notes are on the crystal's structure and ground state.", "Spin–orbit coupling takes the ground state's density of states at the Fermi level from 0.25 to 0.42 per eV per atom."]}, "run_times": {"this_property": ["r²SCAN+rVV10 single point with electric field gradients, 2 runs (7 atoms, 800 eV cutoff): 49 s (972 k-points) and 1.8 min (1,760 k-points) on 16 vCPUs (AMD EPYC).", "r²SCAN+rVV10 single point (7 atoms, 432 k-points): 18 s on 16 vCPUs (AMD EPYC).", "Together these used 46 vCPU-minutes."]}}